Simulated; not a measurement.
{"formula": "ScP", "space_group": "Fm-3m", "property": "relaxed structure and formation energy", "method": {"name": "r²SCAN", "program": "dft", "known_error": "On compounds other than oxides and halides in our tests, it missed measured formation enthalpies by 0.06 eV per atom and volumes by 1.6% on average. Its competing phases and elements may have used any of our builds. Put on one zero, their energies agreed within 0.13 meV per atom in nine of ten, but about one magnetic run in fifty ended in another state."}, "notes": ["A learned potential took the relaxation's first steps, and DFT finished it. No distortion of lower symmetry was looked for, except any that an order of spins or orbitals brings, so the crystal may be unstable against one.", "The hull is built from a list of measured and predicted phases of these elements, in the same method. Most of those were relaxed by a learned potential and then loosely by DFT, which in a few left the potential's cell as it was.", "In our tests the cohesive energies of 22 transition metals missed by 0.4 eV per atom on average, and a compound carries its elements' errors in proportion.", "The states at the Fermi level are averaged over about 0.1 eV.", "The formation energy is relative to hcp Sc (ferromagnetic in r²SCAN, unlike the real metal; the moments lower that metal by about 40 meV per Sc atom) and black P (measured enthalpies usually start from red P or else from white P, which lies higher).", "Our list of phases has no other structure of this formula, so none was compared."], "structure": {"cell": {"a": 5.318}, "sites": [["Sc", "4a", 0, 0, 0], ["P", "4b", 0.5, 0.5, 0.5]], "relaxed_in": "r²SCAN", "before_relaxation": {"source": "a measured one from the Crystallography Open Database", "space_group": "Fm-3m", "cell": {"a": 5.312}, "sites": [["Sc", "4a", 0, 0, 0], ["P", "4b", 0.5, 0.5, 0.5]]}}, "values": {"formation_energy_eV_per_atom": -1.693, "energy_above_hull_meV_per_atom": 0, "cohesive_energy_eV_per_atom": 5.4, "band_gap_eV": 0.0, "states_at_fermi_level_per_eV_per_atom": 0.1, "unenhanced_sommerfeld_coefficient_mJ_per_K2_per_mol_of_atoms": 0.24, "density_g_per_cm3": 3.35, "volume_Å3_per_atom": 18.8, "magnetic_order": "none", "dimensions_of_bonding": 3, "is_polar": false, "nearest_neighbours_Å": {"Sc–P": 2.66}, "neighbours": {"Sc": "6 P at 2.66 Å [ScP₆ octahedron]", "P": "6 Sc at 2.66 Å"}, "shortest_distances_of_other_pairs_Å": {"Sc–Sc": 3.76}, "lowest_mixture_of_other_formulas": [{"formula": "Sc6P5", "space_group": "C2/m", "share_of_atoms": 0.88, "formation_energy_eV_per_atom": -1.547, "structure_is_from": "Alexandria"}, {"formula": "ScP5", "space_group": "P2_1/m", "share_of_atoms": 0.12, "formation_energy_eV_per_atom": -0.533, "structure_is_by_analogy": true}], "energy_above_that_mixture_meV_per_atom": -267}, "measured": ["Measured at an unlisted temperature: a = 5.312 Å (Parthé and Parthé, Acta Crystallographica 16, 71, 1963; COD 2310238). The relaxed volume is 0.3% larger.", "The measured enthalpy of formation is −1.78 ± 0.065 eV per atom, a third-law value, by Knudsen effusion and mass spectrometry, taken here to be of the form with space group Fm-3m (Franzen et al., 1980). A value from equilibria is for the temperatures at which they were measured, unless it has been carried over to 298 K. Measured enthalpies take phosphorus as white or red, and white lies well above the black form that is calculated.", "A measured enthalpy of formation is usually for about 298 K, and from the elements in their standard states. It includes zero-point motion and the heat that the compound and its elements take up from 0 K, which a calculated formation energy leaves out.", "Measured: band gap 1.1 eV.", "Measured: band gap 1.1 eV (p to d gap).", "Measured: cohesive energy 1062 kJ/mol (heats of formation).", "Measured: density 3.365 g/cm³ (NaCl type, powder, x-ray density).", "Measured: density 3.28 g/cm³ (X-ray).", "Measured: formation enthalpy -343 kJ/mol (298 K, Knudsen effusion at 1767-2209 K).", "Measured: volume 18.74 Å³/atom (diffraction)."], "notes_on_the_results": {"notes": ["Through its 6 P, Sc shares edges with 12 Sc, and corners with 6 Sc (Sc–P–Sc 180°).", "The relaxed crystal is itself among the listed phases, one from the Materials Project, and the Materials Project or the COD lists a sample in its space group.", "No lower state came from starting with parallel spins.", "Its electrons could fill whole bands, but these overlap the next by at least 1.16 eV."]}, "run_times": {"relaxation_and_ground_state": ["r²SCAN single point, 4 runs (2 atoms): from 4 s (11×11×11 k-mesh, light settings) to 6 s (11×11×11 k-mesh, spin-polarised, light settings) on 4 vCPUs (AMD EPYC), summing to 20 s.", "r²SCAN relaxation, 2 runs (2 atoms, 4 steps): 6 s (18×18×18 k-mesh) and 7 s (13×13×13 k-mesh) on 4 vCPUs (AMD EPYC).", "r²SCAN single point with band energies (2 atoms, 11×11×11 k-mesh, bands at 182 k-points): 5 s on 4 vCPUs (AMD EPYC).", "Together these used 2.5 vCPU-minutes."]}}